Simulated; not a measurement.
{"formula": "CoTi2O5", "space_group": "C2/c", "property": "effective masses", "method": {"name": "r²SCAN+U without spin–orbit coupling or phonons, as the bare bands' conductivity masses, averaged over each edge's carriers at 300 K", "program": "The DFT code and BoltzTraP2 26.3.1"}, "notes": ["A carrier's mass is the harmonic mean over directions.", "The distance to the next band is the least at one k-point, among the states within 0.1 eV of the edge.", "The masses are averaged over magnetic domains.", "The moments are held in their order, which a real crystal may have lost at 300 K. Another order, even of nearly the same energy, can halve or double a heavy mass.", "These masses can depend strongly on the U, and with the same U two codes differed by a quarter in one of our tests. Real carriers in such a crystal may hop as small polarons, which are left out.", "The remaining notes are on the crystal's structure and ground state.", "In our tests on oxides, the gap in r²SCAN with a U missed measured ones by 0.5 eV on average, and was about as often too wide as too narrow.", "r²SCAN+U can choose the wrong magnetic order, or give one to a crystal that really has none."], "caution": "Some of these results are doubtful; see the notes after them.", "values": {"electron_mass_mₑ": 4.3, "electron_masses_by_direction_mₑ": {"at 9° from c": 1.9, "at 9° from the normal to the bc plane": 8.5, "along b": 19}, "electron_density_of_states_mass_mₑ": 9.4, "effective_density_of_conduction_states_at_300_K_per_cm3": 7.3e+20, "distance_to_the_next_conduction_band_of_its_spin_eV": 0.01, "hole_mass_mₑ": 2.5, "hole_masses_by_direction_mₑ": {"along b": 1.7, "at 7° from c": 1.8, "at 7° from the normal to the bc plane": 16}, "hole_density_of_states_mass_mₑ": 3.3, "effective_density_of_valence_states_at_300_K_per_cm3": 1.5e+20, "distance_to_the_next_valence_band_of_its_spin_eV": 0.19}, "structure": {"cell": {"a": 10.023, "b": 5.147, "c": 7.046, "beta": 110.52}, "sites": [["Co", "4a", 0, 0, 0], ["Ti", "8f", 0.1333, 0.4846, 0.2182], ["O", "4e", 0, 0.2163, 0.25], ["O", "8f", 0.086, 0.3569, 0.944], ["O", "8f", 0.1946, 0.1735, 0.6656]], "relaxed_in": "r²SCAN+U (U = 2.3 eV on Co and 1.4 eV on Ti)", "starting_structure": "a calculated one from the Open Quantum Materials Database"}, "ground_state": {"method": "r²SCAN+U", "program": "dft", "energy_above_hull_meV_per_atom": 25, "magnetic_order": "antiferromagnetic"}, "notes_on_the_results": {"notes": ["The magnetic cell is twice as large as the crystal's primitive cell. That folds the bands, so the next band can be the same one, brought from another wavevector.", "The remaining notes are on the crystal's structure and ground state.", "The crystal lies 25 meV per atom above another structure of this formula, one from the Materials Project in space group Cmcm."], "on_the_method": {"known_error": "We have no test on magnets or on bands as narrow as its electrons', whose masses depend strongly on the functional and the U, and whose real carriers often hop as small polarons."}}, "run_times": {"this_property": ["r²SCAN+U single point with band energies, 6 runs (32 atoms, 120 k-points, spin-polarised): from 23 s (bands at 1 k-point) to 2.5 min (bands at 320 k-points) on 16 vCPUs (AMD EPYC), summing to 9.8 min.", "BoltzTraP2, band interpolation and Boltzmann transport (32 atoms, 24 bands, 616 irreducible k-points): 18 s on 4 vCPUs (AMD EPYC).", "Together these used 2.6 vCPU-hours."]}}